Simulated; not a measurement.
{"formula": "RhP3", "space_group": "Im-3", "property": "Seebeck coefficient against doping and temperature", "of": {"carriers": "electrons"}, "method": {"name": "Boltzmann equation at a constant relaxation time, on r²SCAN's bands with spin–orbit coupling", "program": "The DFT code and BoltzTraP2 26.3.1", "known_error": "In our tests on six undoped semimetals at 300 K, it had the wrong sign in four, and missed the measured coefficients by 9 to 177 μV/K. In later tests with the DFT code on ScAs and WSi₂, whose bands overlap by over 1 eV, it had the right signs, and missed their small coefficients by up to 7 μV/K. Our only test on a doped crystal whose bands overlap by over 0.1 eV in r²SCAN was Cu₃SbSe₄, which is really a semiconductor, and there it missed measured coefficients by up to 340 μV/K."}, "notes": ["BoltzTraP2 interpolated the bands from 442 k-points that symmetry leaves distinct, and misses further points near the edges by about 1 meV.", "Each mass is that of one parabolic band with as many electrons and the same conductivity or Seebeck coefficient. Those are of the electrons alone, and count the undoped crystal's own among them.", "While one sign of carrier conducts, the coefficient depends on how the relaxation time changes with energy, and not on its length. The second set of values has scattering in proportion to the density of states, which in doped crystals missed measurements by more, nearly always falling short, and sometimes had the wrong sign. Among undoped semimetals it had the measured sign in CoSi, NbP, NbAs, TaAs and ScAs, but on r²SCAN's bands not in Fe₂VAl.", "Doping only moves the Fermi level in the static crystal's bands, which is crude at 10²¹ per cm³. Phonon drag and polarons are left out, and whether the crystal can be so doped or so heated isn't calculated."], "caution": "Some of these results are doubtful; see the notes after them.", "values": {"net_doping_per_cm3": [1e+18, 1e+19, 1e+20, 1e+21], "seebeck_coefficient_microvolt_per_K": {"300 K": [-25, -27, -40, -45], "600 K": [-18, -20, -39, -84], "900 K": [-13, -15, -34, -101]}, "seebeck_coefficient_with_scattering_by_density_of_states_microvolt_per_K": {"300 K": [98, 102, 133, 25], "600 K": [61, 63, 82, 121], "900 K": [49, 50, 63, 120]}, "conductivity_over_relaxation_time_1e18_per_ohm_m_s": {"300 K": [15, 15, 16, 30], "600 K": [17, 17, 18, 31], "900 K": [20, 20, 20, 33]}, "undoped_seebeck_coefficient_microvolt_per_K": {"300 K": -25, "600 K": -18, "900 K": -13}, "undoped_seebeck_coefficient_with_scattering_by_density_of_states_microvolt_per_K": {"300 K": 98, "600 K": 61, "900 K": 49}, "undoped_conductivity_over_relaxation_time_1e18_per_ohm_m_s": {"300 K": 15, "600 K": 17, "900 K": 20}, "undoped_carriers_of_each_sign_per_cm3": {"300 K": 9.6e+19, "600 K": 1.2e+20, "900 K": 1.6e+20}, "fermi_level_above_the_conduction_band_bottom_eV": {"300 K": [0.0, 0.0, 0.02, 0.11], "600 K": [-0.06, -0.05, -0.03, 0.1], "900 K": [-0.11, -0.11, -0.08, 0.08]}, "conductivity_mass_in_electron_masses": {"300 K": [0.91, 0.92, 0.94, 1.1], "600 K": [1.0, 1.1, 1.1, 1.1], "900 K": [1.1, 1.1, 1.1, 1.2]}, "seebeck_mass_in_electron_masses": {"300 K": [2.8, 2.8, 2.8, 2.5], "600 K": [2.7, 2.7, 2.7, 2.6], "900 K": [2.6, 2.6, 2.5, 2.5]}, "highest_power_factor_over_relaxation_time_1e10_W_per_m_K2_s": {"300 K": 6.0, "600 K": 22, "900 K": 34}, "doping_at_that_power_factor_per_cm3": {"300 K": 8e+20, "600 K": 1e+21, "900 K": 1e+21}, "seebeck_coefficient_at_that_power_factor_microvolt_per_K": {"300 K": -47, "600 K": -84, "900 K": -101}, "overlap_of_these_bands_eV": 0.18}, "structure": {"cell": {"a": 8.026}, "sites": [["Rh", "8c", 0.25, 0.25, 0.25], ["P", "24g", 0, 0.1396, 0.355]], "relaxed_in": "r²SCAN", "starting_structure": "a calculated one from the Materials Project"}, "ground_state": {"method": "r²SCAN", "program": "dft", "energy_above_hull_meV_per_atom": 0, "magnetic_order": "none"}, "notes_on_the_results": {"notes": ["The undoped crystal's own electrons and holes change the coefficient by 10 μV/K or more up to 10²¹ per cm³ at 300 K, up to 10²¹ at 600 K and up to 10²¹ at 900 K, and the second set's often at heavier doping and lower temperature too. Those values hang on the overlap, and on giving electrons and holes the same relaxation time. r²SCAN can close a real gap. HSE06 gives these bands no gap.", "The bands have an overlap of 0.18 eV, against an overlap of 0.18 eV without spin–orbit coupling. A narrow gap or an overlap can change much with the method, and these results with it.", "Within 0.3 eV of their bottom, the conduction bands have minima at a point near k = (0.28, 0, 0) (6 valleys), at H (one valley, shared by 2 bands, 0.14 eV higher) and at H (one valley, 0.22 eV higher). Here k is in the reciprocal axes of the conventional cell. Valleys with a barrier of under 15 meV between them count as one.", "If the real crystal has a gap, even HSE06 may leave it too narrow or closed, since the structure was relaxed without one, which can move the bonds that set it.", "The undoped values hang on the overlap, and the coefficient above all on the assumption that electrons and holes have the same relaxation time. At 300, 600 and 900 K the two sets disagree even in its sign, so the bands alone don't settle it.", "The highest power factor is sought among the dopings of 10¹⁷ to 10²¹ per cm³ that give the coefficient the carriers' own sign, and leave the Fermi level within 0.5 eV of the overlap. At 600 and 900 K it is still rising at one of those limits. At 300 and 600 K its coefficient is under 100 μV/K in size, so the carriers' own conduction of heat would leave a poor thermoelectric.", "The remaining notes are on the crystal's structure and ground state.", "The ground state's bands, in r²SCAN, touch or overlap only slightly, and that functional can close a real gap."]}, "run_times": {"this_property": ["r²SCAN+SOC single point with band energies, 4 runs (16 atoms, 6×6×6 k-mesh): from 14 s (bands at 18 k-points) to 64 s (bands at 242 k-points) on 16 vCPUs (AMD EPYC), summing to 2.5 min.", "BoltzTraP2, band interpolation and Boltzmann transport (16 atoms, 9 bands, 442 irreducible k-points): 9 s on 4 vCPUs (Intel Xeon).", "BoltzTraP2, band interpolation and search for valleys (16 atoms, 9 bands, 442 irreducible k-points): 7 s on 4 vCPUs (Intel Xeon).", "Together these used 42 vCPU-minutes."]}}